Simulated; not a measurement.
{"formula": "Y2Ru2In", "space_group": "Immm", "property": "plasma frequency and Fermi velocity", "method": {"name": "r²SCAN", "program": "The DFT code and BoltzTraP2 26.3.1", "known_error": "In our tests on 28 metals, its plasma frequencies missed the measured ones by 13% in the median and were mostly too high, most of all in the magnets Fe and FeSn, at 1.7 and 2.6 times the measured."}, "notes": ["BoltzTraP2 interpolated the bands from 2158 irreducible k-points. The sums over the Fermi surface are at 300 K, without spin–orbit coupling. The plasma frequency is Drude's, unscreened. All electrons are taken to have one mean free path λ, which isn't calculated. Correlations that make electrons heavier are left out."], "structure": {"cell": {"a": 4.43, "b": 5.788, "c": 8.357}, "sites": [["Y", "4i", 0, 0, 0.2919], ["Ru", "4g", 0, 0.2909, 0], ["In", "2b", 0, 0.5, 0.5]], "relaxed_in": "r²SCAN", "starting_structure": "a calculated one from the Open Quantum Materials Database"}, "values": {"plasma_frequency_eV": 3.76, "rms_fermi_velocity_1e5_m_per_s": 4.2, "resistivity_times_mean_free_path_1e-16_ohm_m2": 16.2, "lowest_plasma_frequency_eV": 3.0, "highest_plasma_frequency_eV": 4.31, "resistivity_times_mean_free_path_along_best_axis_1e-16_ohm_m2": 14.5, "resistivity_times_mean_free_path_along_worst_axis_1e-16_ohm_m2": 19.9}, "ground_state": {"method": "r²SCAN", "program": "dft", "energy_above_hull_meV_per_atom": 25, "magnetic_order": "none"}, "notes_on_the_results": {"notes": ["The plasma frequency is 4.31 eV along b, 3.84 along a and 3.00 along c, with a root mean square of 3.76. On their own k-mesh, these sums have 0.66 states per eV and atom at the Fermi level.", "The resistivity times λ is 14.5 × 10⁻¹⁶ Ω m² along b, 15.3 along a and 19.9 along c, with a harmonic mean of 16.2."]}, "run_times": {"this_property": ["r²SCAN single point with band energies, 5 runs (5 atoms, 576 k-points): from 19 s (bands at 298 k-points) to 34 s (bands at 320 k-points) on 4 vCPUs (AMD EPYC), summing to 2.1 min.", "r²SCAN single point with band energies, 2 runs (5 atoms, 576 k-points): 8 s (bands at 911 k-points) and 12 s (bands at 2,158 k-points) on 16 vCPUs (AMD EPYC).", "BoltzTraP2, band interpolation and Boltzmann transport, 4 runs (5 atoms, 5 bands): from 4 s (136 irreducible k-points) to 28 s (2,158 irreducible k-points) on 4 vCPUs (AMD EPYC), summing to 44 s.", "Together these used 17 vCPU-minutes."]}}